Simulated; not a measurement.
{"formula": "KSnF3", "space_group": "P-1", "property": "elastic stiffness", "method": {"name": "r²SCAN, from the stresses under strains of about 1% with the atoms relaxed, at 0 K", "program": "dft", "known_error": "In our tests of r²SCAN on semiconductors and insulators without moments, the bulk modulus was typically 6% from the measured one (167 crystals), and the shear modulus 4%, mostly too high (57)."}, "notes": ["The constants are the independent ones, in Voigt's notation, with x along a and y in the plane of a and b.", "The first three moduli are a polycrystal's, as Hill's means of Reuss's and Voigt's bounds, and they give the sound speeds and the Debye temperature. The hydrostatic bulk modulus is a single crystal's, in the limit of zero pressure. The minimum conductivity is Cahill's estimate of what vibrations alone would carry in the same solid fully disordered, at high temperature, and isn't the crystal's.", "An elastically stable crystal can still have unstable vibrations.", "The values leave out spin–orbit coupling.", "The remaining notes are on the crystal's structure and ground state.", "The gap of a halide in r²SCAN is typically 25 to 35% too narrow, by our tests."], "values": {"bulk_modulus_GPa": 19.1, "shear_modulus_GPa": 9.4, "young_modulus_GPa": 24.3, "poisson_ratio": 0.29, "elastically_stable": true, "elastic_constants_GPa": {"C11": 53.6, "C12": 10.7, "C13": 10.4, "C22": 29.2, "C23": 12.2, "C33": 28.7, "C44": 10.1, "C55": 8.5, "C66": 7.9, "C14": -0.8, "C15": 0.7, "C16": -1.4, "C24": 0.7, "C25": 1.5, "C26": -1.3, "C34": -1.3, "C35": 0.8, "C36": 0.8, "C45": -0.5, "C46": 3.2, "C56": 1.7}, "density_g_per_cm3": 3.83, "hydrostatic_bulk_modulus_GPa": 18.5, "bulk_modulus_bounds_GPa": [18.5, 19.8], "shear_modulus_bounds_GPa": [8.4, 10.5], "universal_anisotropy_index": 1.3, "bulk_over_shear_modulus": 2.03, "young_moduli_along_x_y_z_GPa": [48.0, 22.2, 22.1], "linear_compressibilities_along_x_y_z_per_TPa": [10.3, 21.9, 21.9], "longitudinal_sound_speed_km_per_s": 2.88, "transverse_sound_speed_km_per_s": 1.57, "mean_sound_speed_km_per_s": 1.75, "debye_temperature_K": 197, "minimum_lattice_thermal_conductivity_W_per_m_K": 0.48}, "structure": {"cell": {"a": 7.997, "b": 9.964, "c": 10.246, "alpha": 80.92, "beta": 72.6, "gamma": 73.89}, "sites": [["K", "2i", 0.0451, 0.3815, 0.3612], ["K", "2i", 0.2391, 0.5193, 0.9889], ["K", "2i", 0.244, 0.0102, 0.4895], ["K", "2i", 0.4468, 0.6506, 0.6086], ["Sn", "2i", 0.0378, 0.1215, 0.1449], ["Sn", "2i", 0.2326, 0.248, 0.7454], ["Sn", "2i", 0.2909, 0.7142, 0.257], ["Sn", "2i", 0.4736, 0.8557, 0.8701], ["F", "2i", 0.0508, 0.6343, 0.2341], ["F", "2i", 0.0623, 0.324, 0.0792], ["F", "2i", 0.0877, 0.8633, 0.3602], ["F", "2i", 0.1119, 0.8131, 0.6665], ["F", "2i", 0.2297, 0.778, 0.8951], ["F", "2i", 0.2413, 0.2743, 0.5429], ["F", "2i", 0.2444, 0.1389, 0.2463], ["F", "2i", 0.2632, 0.5767, 0.4273], ["F", "2i", 0.2671, 0.4455, 0.7401], ["F", "2i", 0.42, 0.3545, 0.1663], ["F", "2i", 0.4541, 0.7856, 0.3582], ["F", "2i", 0.4463, 0.9056, 0.6745]], "relaxed_in": "r²SCAN", "starting_structure": "a measured one from the Crystallography Open Database"}, "ground_state": {"method": "r²SCAN", "program": "dft", "energy_above_hull_meV_per_atom": 0, "magnetic_order": "none"}, "run_times": {"this_property": ["r²SCAN relaxation in a fixed cell for the elastic constants, 13 runs (40 atoms, 36 k-points): from 26 s (3 steps) to 2.9 min (6 steps) on 16 vCPUs, summing to 16 min."]}}